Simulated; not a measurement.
{"formula": "SrMgRh2Ge2", "space_group": "P4mm", "property": "electric field gradients and quadrupole couplings", "method": {"name": "r²SCAN", "program": "dft", "known_error": "In our tests on 74 crystals, 83 quadrupole couplings of various elements lay typically 10% from the measured ones, and within 25% four times in five, though small ones can be far off."}, "notes": ["The gradients are for atoms at rest. Vzz is the tensor's principal value of largest size. A coupling is the size of eQVzz/h, for the isotope's tabulated quadrupole moment Q (Stone, IAEA, INDC(NDS)-0833, 2021). A site's number counts its element's sites in the structure's order."], "caution": "Some of these results are doubtful; see the notes after them.", "values": {"sites": {"Sr": {"Vzz_1e21_V_per_m2": -6.47, "asymmetry": 0.0, "isotope": "87Sr", "quadrupole_coupling_size_MHz": 47.7, "highest_NQR_line_MHz": 7.95}, "Mg": {"Vzz_1e21_V_per_m2": -0.45, "asymmetry": 0.0, "Vzz_axis": "along c", "isotope": "25Mg", "quadrupole_coupling_size_MHz": 2.14, "highest_NQR_line_MHz": 0.643}, "Rh": {"Vzz_1e21_V_per_m2": -2.12, "asymmetry": 0.5}, "Ge1": {"Vzz_1e21_V_per_m2": -4.97, "asymmetry": 0.0, "isotope": "73Ge", "quadrupole_coupling_size_MHz": 23.5, "highest_NQR_line_MHz": 3.92}, "Ge2": {"Vzz_1e21_V_per_m2": 1.31, "asymmetry": 0.0, "isotope": "73Ge", "quadrupole_coupling_size_MHz": 6.22, "highest_NQR_line_MHz": 1.04}}}, "structure": {"cell": {"a": 4.097, "c": 7.362}, "sites": [["Sr", "1a", 0, 0, 0], ["Mg", "1b", 0.5, 0.5, 0.3656], ["Rh", "2c", 0.5, 0, 0.6319], ["Ge", "1a", 0, 0, 0.4391], ["Ge", "1b", 0.5, 0.5, 0.8169]], "relaxed_in": "r²SCAN", "starting_structure": "a calculated one from the Open Quantum Materials Database"}, "ground_state": {"method": "r²SCAN", "program": "dft", "energy_above_hull_meV_per_atom": 87, "magnetic_order": "none"}, "notes_on_the_results": {"notes": ["At Sr, Rh, Ge1 and Ge2, a coarser mesh of k-points may change the gradient by up to a quarter, or by 0.04 × 10²¹ V/m² where it is small."]}, "run_times": {"this_property": ["r²SCAN single point with electric field gradients (6 atoms, 3,150 k-points): 18 s on 16 vCPUs (AMD EPYC).", "r²SCAN single point with electric field gradients (6 atoms, 1,452 k-points): 30 s on 4 vCPUs (AMD EPYC).", "Together these used 6.8 vCPU-minutes."]}}